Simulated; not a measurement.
{"formula": "Sr2CuAuSb2", "space_group": "P-6m2", "property": "relaxed structure and formation energy", "method": {"name": "r²SCAN+rVV10", "program": "dft"}, "notes": ["A learned potential took the relaxation's first steps, and DFT finished it. No distortion of lower symmetry was looked for, except any that an order of spins or orbitals brings, so the crystal may be unstable against one.", "The values with spin–orbit coupling rest on a further run, with no atom moved. All the others leave it out.", "The hull is built from a list of measured and predicted phases of these elements, in the same method. Most of those were relaxed by a learned potential and then loosely by DFT, which in a few left the potential's cell as it was.", "In our tests the cohesive energies of 22 transition metals missed by 0.4 eV per atom on average, and a compound carries its elements' errors in proportion.", "A label such as Sb1 counts that element's sites, in the structure's order.", "The formation energy is relative to fcc Sr (ferromagnetic in r²SCAN+rVV10, unlike the real metal; the moments lower that metal by about 8 meV per Sr atom), fcc Cu, fcc Au and rhombohedral Sb.", "Our list of phases has no other structure of this formula, so none was compared."], "caution": "Some of these results are doubtful; see the notes after them.", "structure": {"cell": {"a": 4.615, "c": 8.723}, "sites": [["Sr", "2g", 0, 0, 0.2485], ["Cu", "1c", "1/3", "2/3", 0], ["Au", "1f", "2/3", "1/3", 0.5], ["Sb", "1d", "1/3", "2/3", 0.5], ["Sb", "1e", "2/3", "1/3", 0]], "relaxed_in": "r²SCAN+rVV10", "before_relaxation": {"source": "a calculated one from the Open Quantum Materials Database", "space_group": "P3m1", "cell": {"a": 4.665, "c": 8.741}, "sites": [["Sr", "1a", 0, 0, 0], ["Sr", "1a", 0, 0, 0.4966], ["Cu", "1b", "1/3", "2/3", 0.2377], ["Au", "1c", "2/3", "1/3", 0.7362], ["Sb", "1b", "1/3", "2/3", 0.7562], ["Sb", "1c", "2/3", "1/3", 0.2526]]}}, "values": {"formation_energy_eV_per_atom": -0.902, "energy_above_hull_meV_per_atom": 14, "cohesive_energy_eV_per_atom": 3.81, "band_gap_eV": 0.0, "states_at_fermi_level_per_eV_per_atom": 0.02, "unenhanced_sommerfeld_coefficient_mJ_per_K2_per_mol_of_atoms": 0.06, "density_g_per_cm3": 7.01, "volume_Å3_per_atom": 26.82, "magnetic_order": "none", "formation_energy_with_spin_orbit_eV_per_atom": -0.905, "band_gap_with_spin_orbit_eV": 0.0, "states_at_fermi_level_with_spin_orbit_per_eV_per_atom": 0.012, "dimensions_of_bonding": 3, "is_polar": false, "nearest_neighbours_Å": {"Au–Sb": 2.66, "Cu–Sb": 2.66, "Sr–Cu": 3.43}, "neighbours": {"Sr": "3 Cu at 3.43 Å, 6 Sb (3 at 3.43 and 3 at 3.45 Å) and 3 Au at 3.45 Å", "Cu": "3 Sb at 2.66 Å and 6 Sr at 3.43 Å", "Au": "3 Sb at 2.66 Å and 6 Sr at 3.45 Å", "Sb1": "3 Au at 2.66 Å and 6 Sr at 3.45 Å", "Sb2": "3 Cu at 2.66 Å and 6 Sr at 3.43 Å"}, "lowest_mixture_of_other_formulas": [{"formula": "SrAuSb", "space_group": "P6_3/mmc", "share_of_atoms": 0.5, "formation_energy_eV_per_atom": -1.002}, {"formula": "SrCuSb", "space_group": "P6_3/mmc", "share_of_atoms": 0.5, "formation_energy_eV_per_atom": -0.83, "structure_is_from": "the Materials Project"}], "energy_above_that_mixture_meV_per_atom": 14}, "notes_on_the_results": {"notes": ["The states at the Fermi level are averaged over about 0.1 eV. Its bands overlap so little that this average may be what gives it most of them, so they and the Sommerfeld coefficient are only rough.", "The crystal's relaxation began in space group P3m1 with 6 atoms in the primitive cell, and ended within 0.03 Å of the higher symmetry of space group P-6m2.", "No lower state came from starting with parallel spins.", "It has no gap, as the valence and conduction bands overlap, by at least 0.20 eV.", "With spin–orbit coupling any gap is at most 0.02 eV.", "Its bands, in r²SCAN+rVV10, touch or overlap only slightly, and that functional can close a real gap."], "on_the_method": {"known_error": "On compounds with a large volume per atom in our tests, it missed measured formation enthalpies by 0.06 eV per atom and volumes by 1.7% on average. Its competing phases and elements may have used any of our builds. Put on one zero, their energies agreed within 0.13 meV per atom in nine of ten, but about one magnetic run in fifty ended in another state."}}, "run_times": {"relaxation_and_ground_state": ["The learned potential PET-MAD, first guess at the structure, which DFT may not use (6 atoms): 16 s on 4 vCPUs (AMD EPYC).", "r²SCAN+rVV10 single point, 4 runs (6 atoms): from 9 s (243 k-points, light settings) to 14 s (243 k-points, spin-polarised, light settings) on 4 vCPUs (AMD EPYC), summing to 48 s.", "r²SCAN+rVV10 relaxation, 3 runs (6 atoms): from 11 s (288 k-points, 4 steps) to 14 s (726 k-points, 3 steps) on 16 vCPUs (AMD EPYC), summing to 37 s.", "r²SCAN+rVV10 single point with band energies, 2 runs (6 atoms, 375 k-points): 12 s (bands at 178 k-points) and 16 s (bands at 575 k-points) on 16 vCPUs (AMD EPYC).", "r²SCAN+rVV10 single point with band energies, 2 runs (6 atoms, 375 k-points): 13 s (bands at 9 k-points) and 15 s (bands at 13 k-points) on 4 vCPUs (AMD EPYC).", "r²SCAN+rVV10 single point with density of states (6 atoms, 196 k-points, 1,568-point k-mesh for the density of states): 14 s on 16 vCPUs (AMD EPYC).", "r²SCAN+rVV10+SOC single point with density of states (6 atoms, 196 k-points, 1,568-point k-mesh for the density of states): 52 s on 16 vCPUs (AMD EPYC).", "r²SCAN+rVV10+SOC single point with band energies (6 atoms, 196 k-points, bands at 9 k-points): 10 s on 16 vCPUs (AMD EPYC).", "Together these used 44 vCPU-minutes."]}}